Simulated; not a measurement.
{"formula": "NiRuF5", "space_group": "C2/c", "property": "Mössbauer parameters", "of": {"nucleus": "99Ru"}, "method": {"name": "r²SCAN", "program": "dft", "known_error": "In our tests its isomer shifts missed 11 measured ones by 0.06 mm/s on average, of a range of 1.9."}, "notes": ["Those differ slightly, which adds to the error of any difference between the runs, and can by itself fail a check.", "The parameters are for atoms at rest. Velocities are for the γ ray of 89.4 keV. They are calculated without the U, on the structure and in the magnetic order that r²SCAN+U gave. The coupling is eQVzz, for the excited level's tabulated quadrupole moment Q of +231 mb (Stone, IAEA, INDC(NDS)-0833, 2021).", "The hyperfine field rests on the calculated magnetic order, leaves out its orbital and dipolar parts, which can be as large, and isn't given as a value. In our tests on two oxides, with parallel spins, it was 0.9 and 2.9 times the measured one.", "The isomer shift is against Ru metal, from the density at the nucleus by a straight line that is fitted to the measured shifts of 11 sites. Four of those are complex ions, which we calculated in salts of our own choice. We haven't compared this nucleus's calculated couplings with measured ones.", "The gradients are those of the magnetic state, whose order, uneven filling of the orbitals or slight distortion can give a site a gradient or an asymmetry that the structure's symmetry forbids.", "The gradient at Ru depends on how its open d shell is filled, which spin–orbit coupling, left out here, can change. In our tests on four salts of Fe with nearly degenerate d orbitals, the splittings were mostly 1.6 to 3 times too large.", "The remaining notes are on the crystal's structure and ground state.", "r²SCAN+U can choose the wrong magnetic order, or give one to a crystal that really has none."], "caution": "The crystal's structure or ground state is in some doubt; see the notes after the results.", "structure": {"cell": {"a": 7.83, "b": 6.932, "c": 7.922, "beta": 116.93}, "sites": [["Ni", "4e", 0, 0.0954, 0.25], ["Ru", "4c", 0.25, 0.25, 0], ["F", "4e", 0, 0.7916, 0.25], ["F", "8f", 0.1097, 0.2862, 0.15], ["F", "8f", 0.2105, 0.0317, 0.4992]], "relaxed_in": "r²SCAN+U (U = 2.4 eV on Ni)", "starting_structure": "a calculated one from the Alexandria database"}, "values": {"sites": {"Ru": {"isomer_shift_mm_per_s": -0.79, "quadrupole_coupling_mm_per_s": -0.97, "Vzz_1e21_V_per_m2": -12.6, "asymmetry": 0.39, "Vzz_axis": "towards a neighbouring F", "contact_hyperfine_field_T": null}}}, "ground_state": {"method": "r²SCAN+U", "program": "dft", "energy_above_hull_meV_per_atom": 172, "magnetic_order": "antiferromagnetic", "kind_of_order_is_decided_in_this_method": false}, "notes_on_the_results": {"notes": ["At Ru the calculation gives a contact hyperfine field of size 23.6 T.", "By Löwdin's projections, Ru's d orbitals hold 6.21 electrons, and dxy + dx²−y² − (dxz + dyz)/2 − dz² is −0.58, with z along the axis of Vzz. These counts move charge from anions to cations, so they compare only between sites with like neighbours, and to about 0.03 electron. A positive imbalance makes Vzz more positive, but uneven p orbitals, which aren't counted, often outweigh it.", "The remaining notes are on the crystal's structure and ground state.", "The magnetic order is undecided, since the lowest states are too close to rank with confidence.", "The crystal has moments on Ru, which has no U, and in our tests on such compounds the gap in r²SCAN+U was typically a third of HSE06's.", "The ground state leaves out spin–orbit coupling, which is strong on Ru, and can change or remove the moments, and with them the order and any gap."]}, "run_times": {"this_property": ["r²SCAN single point, 2 runs (28 atoms, spin-polarised): 18 s (96 k-points) and 22 s (36 k-points) on 16 vCPUs (AMD EPYC).", "r²SCAN single point with electric field gradients (28 atoms, 96 k-points, spin-polarised): 39 s on 16 vCPUs (AMD EPYC).", "r²SCAN single point (28 atoms, 96 k-points, spin-polarised): 55 s on 16 vCPUs (AMD EPYC).", "Together these used 36 vCPU-minutes."]}}